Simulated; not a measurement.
{"formula": "ScMnSn", "space_group": "P-62m", "property": "magnetic ground state among collinear orders", "method": {"name": "r²SCAN", "program": "dft", "known_error": "On metals of V to Ni other than oxides and halides in our tests, it told rightly whether a magnet has a net moment or is an antiferromagnet in 82 of 96, made strong magnets' net moments 14% too large on average, and gave moments to 13 of 22 that have no magnetic order. Its competing phases and elements may have used any of our builds. Put on one zero, their energies agreed within 0.13 meV per atom in nine of ten, but about one magnetic run in fifty ended in another state."}, "notes": ["The moments are spins alone, and a site's is that within a sphere whose radius is about 0.4 of its atom's shortest bond.", "A label such as Sn2 counts that element's sites, in the structure's order.", "The values with spin–orbit coupling rest on a further run, with no atom moved and the spins started along c. All the others leave it out.", "Plain r²SCAN's moments in the antiferromagnetic metals that we tested were about right where the measured ones are large, but 1 to 2 μB too high where those are about 2 μB or less. Plain r²SCAN also gives moments, small or large, to many metals that have no magnetic order.", "r²SCAN's large moments on Mn made several metals' volumes over 5% too large in our tests."], "caution": "Some of these results are doubtful; see the notes after them.", "structure": {"cell": {"a": 7.042, "c": 4.302}, "sites": [["Sc", "3f", 0.429, 0, 0], ["Mn", "3g", 0.763, 0, 0.5], ["Sn", "1a", 0, 0, 0], ["Sn", "2d", "1/3", "2/3", 0.5]], "relaxed_in": "r²SCAN", "starting_structure": "a calculated one from the Open Quantum Materials Database"}, "values": {"magnetic_order": "antiferromagnetic", "kind_of_order_is_decided_in_this_method": true, "net_moment_μB_per_formula_unit": 0.0, "site_moments_μB": {"Sc": [0.35, -0.35, 0.11, -0.11, 0.04, -0.04], "Mn": [3.83, -3.83, 3.8, -3.8, 3.77, -3.77], "Sn2": [0.05, -0.05, 0.0]}, "with_spin_orbit": {"sizes_of_spin_moments_μB": {"Sc": {"from": 0.05, "to": 0.35}, "Mn": 3.8}}, "without_it_on_the_same_k_points": {"sizes_of_spin_moments_μB": {"Sc": {"from": 0.05, "to": 0.35}, "Mn": 3.8}}, "list_of_orders": [{"order": "the ground state's order (spins opposed in 2/3 of the Mn–Mn pairs at 2.89 Å, none at 4.30 Å and 1/3 at 4.76 Å)", "energy_meV_per_magnetic_atom": -62}, {"order": "spins opposed in 2/3 of the Mn–Mn pairs at 2.89 Å, none at 4.30 Å and 2/3 at 4.76 Å", "energy_meV_per_magnetic_atom": -27}, {"order": "parallel spins", "energy_meV_per_magnetic_atom": 0}, {"order": "spins opposed in none of the Mn–Mn pairs at 2.89 Å, none at 4.30 Å and 2/3 at 4.76 Å", "energy_meV_per_magnetic_atom": 18.0}]}, "ground_state": {"method": "r²SCAN", "program": "dft", "energy_above_hull_meV_per_atom": 8}, "notes_on_the_results": {"notes": ["By their coarse meshes of k-points, the list's energies can be several meV off.", "The crystal lies 8 meV per atom above another structure of this formula, one built by analogy with a form of ScNiSn, in space group Pnma.", "Spins are opposed in 2/3 of the Mn–Mn pairs at 2.89 Å. The spins form (100) layers 1.4 to 3.2 Å apart, three up and three down.", "This is the lowest state found from 17 collinear starts. The list's distances and energies, per Mn, are from rougher runs with fewer k-points, on one structure close to the final one. With the two compared states relaxed and with the full k-points, this state lies 25 meV per Mn below parallel spins. The list leaves out further states, from +26 up.", "By our own fit to the orders' energies, the couplings compete. So a non-collinear order, which this search leaves out, is likely to be lower.", "In its magnetic order, a distortion strains the crystal by up to 0.4% and shifts atoms by up to 0.05 Å, which is averaged out in the structure that is given."]}}